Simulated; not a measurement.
{"material": "amorphous Si₆₉Al₃₁ oxynitride with 37% N", "family": "silicate glasses and oxynitrides", "design": {"base": "Si", "second": "Al", "second_percent": 31, "third": null, "third_percent": 0, "fourth": null, "fourth_percent": 0, "nitrogen": 37}, "nominal_atomic_percent": {"Al": 12.12, "N": 22.53, "O": 38.36, "Si": 26.99}, "method": "One cell of this glass, which learned potentials quenched from the melt and DFT then relaxed. One cell's values scatter about the glass's. Springs kept the hot anions from pairing. So fast a quench leaves more disorder than a real glass has, and the composition may really crystallise or unmix. VASP then calculated the cells in r²SCAN+rVV10 at one k-point, without spin. A cell counts as relaxed if no force is over 0.15 eV/Å. A learned potential proposes how the ions follow a strain or a field, and directions in which it slides are pinned. That can leave one cell's modulus a fifth too high. The moduli are Voigt's averages, an upper bound. Neighbours are counted within 1.32 times the cation's usual distance to its three nearest anions, and their means are over the cations. The mean bond length averages each kind of bond's median. The formation energy is from the elements' crystals and molecules, whose runs had their own cutoff and k-meshes, with no correction. The electrons' responses are plain r²SCAN's. The spectrum is of independent electrons on a finer mesh, with the empty bands raised by HSE06's shift. Tauc's line is fitted where α is 30,000 to 200,000 per cm, and no gap is given where it ends well below the cells' lowest transitions. The index is at 633 nm, from ε∞ in a finite field, with that spectrum's dispersion.", "check_against_measurements": {"summary": "Against measurements on dense films and bulk glasses of oxides and oxynitrides, this method's mean error, and its root-mean-square error in a change, were: density 1% low and 5% (45 cases); Young's modulus 18% low and 21% (29 cases); index 1% high and 3% (34 cases); dielectric constant κ 3% low and 37% (76 cases); Tauc gap 13% low and 23% (31 cases, and 1 with no value). Over amorphous materials of all sorts, they were 1% high and 2% for 50 bond lengths, and 1% high and 13% for 53 coordination numbers. No formation energy or thermal conductivity was compared.", "properties": {"density": {"bar": "met", "least_change_taken_as_resolved": "12%"}, "Young's modulus": {"bar": "missed, with an error in a change of 21% (23% among films), against a bar of 11% and 64% for predicting no change", "least_change_taken_as_resolved": "26%"}, "refractive index": {"bar": "missed, with an error in a change of 4.1% among films, against a bar of 3.5% and 19% for predicting no change", "least_change_taken_as_resolved": "7%"}, "dielectric constant κ": {"bar": "missed, with an error in a change of 37% (45% among films), against a bar of 15% and 90% for predicting no change", "least_change_taken_as_resolved": "45%"}, "Tauc gap": {"bar": "missed, with an error in a change of 23%, against a bar of 9% and 39% for predicting no change", "least_change_taken_as_resolved": "26%"}, "mean bond length": {"bar": "missed, with an error in a change of 2.7% among films, against a bar of 2% and 22% for predicting no change", "least_change_taken_as_resolved": "4%"}, "mean coordination number": {"bar": "missed, with an error in a change of 13% (15% among films), against a bar of 10% and 69% for predicting no change", "least_change_taken_as_resolved": "17%"}}}, "atoms_in_the_cell": {"Al": 12, "N": 22, "O": 39, "Si": 27}, "density_g_per_cm3": 2.725, "youngs_modulus_gpa": 134.422, "mean_coordination": 4.0, "mean_bond_length_angstrom": 1.713, "formation_energy_ev_per_atom": -2.264, "bulk_modulus_gpa": 88.082, "shear_modulus_gpa": 53.956, "failures": [], "structure_from_the_learned_potential": {"cubic_cell_side_angstrom": 10.722, "positions_angstrom": {"Al": [[0.014, 1.701, 6.282], [6.491, 7.756, 2.574], [4.235, 8.709, 0.251], [6.953, 10.682, 3.161], [10.064, 1.715, 8.911], [8.084, 8.374, 7.891], [10.502, 4.519, 5.163], [6.714, 5.588, 8.485], [6.794, 2.613, 2.44], [2.535, 6.583, 5.279], [4.126, 4.605, 7.175], [1.919, 10.649, 9.546]], "N": [[2.61, 1.234, 8.539], [3.838, 7.624, 9.532], [7.381, 1.727, 6.173], [3.629, 8.017, 4.757], [4.868, 8.874, 7.357], [9.63, 8.388, 8.94], [8.602, 0.965, 3.53], [7.352, 10.084, 7.96], [9.933, 8.991, 3.902], [1.806, 8.407, 2.629], [5.685, 1.305, 3.04], [0.53, 0.675, 4.77], [8.495, 7.662, 6.194], [3.737, 3.369, 3.598], [7.401, 3.493, 3.892], [4.667, 8.138, 1.96], [2.951, 10.371, 6.118], [6.786, 3.223, 0.749], [5.13, 5.942, 7.638], [2.634, 2.076, 5.87], [9.69, 0.788, 7.449], [5.106, 0.934, 7.533]], "O": [[7.839, 7.516, 1.45], [0.485, 2.723, 7.933], [8.439, 10.166, 5.598], [0.176, 8.741, 0.304], [1.79, 9.21, 8.654], [6.669, 9.987, 1.563], [8.506, 10.149, 10.606], [4.303, 3.768, 10.374], [5.149, 3.368, 6.517], [6.65, 1.066, 10.149], [9.707, 6.243, 10.71], [0.915, 6.839, 4.663], [8.09, 5.336, 7.498], [9.677, 2.895, 5.382], [7.157, 8.961, 3.853], [8.945, 2.473, 9.935], [10.483, 5.487, 6.613], [1.194, 3.888, 4.449], [2.539, 9.914, 0.43], [10.338, 6.861, 2.376], [2.627, 7.508, 6.989], [0.315, 10.638, 2.123], [3.517, 1.955, 1.335], [3.186, 6.134, 3.296], [0.152, 0.305, 9.857], [6.717, 3.053, 8.591], [2.541, 4.44, 1.451], [8.945, 5.427, 4.766], [6.704, 6.305, 3.622], [3.043, 0.652, 3.51], [5.557, 9.668, 9.944], [3.101, 4.947, 5.72], [2.815, 4.022, 8.12], [5.091, 4.969, 1.824], [6.748, 7.506, 8.708], [1.212, 6.763, 9.293], [6.391, 5.447, 10.181], [8.556, 5.088, 2.167], [1.712, 2.917, 10.264]], "Si": [[2.377, 7.729, 8.658], [10.168, 0.02, 3.6], [3.663, 4.761, 2.578], [6.13, 2.322, 7.182], [8.512, 8.748, 4.884], [4.08, 1.768, 2.885], [1.287, 9.503, 1.466], [9.042, 6.467, 1.477], [2.208, 0.636, 4.899], [3.596, 8.823, 6.21], [6.903, 10.351, 0.046], [8.23, 2.28, 4.746], [9.884, 9.69, 9.986], [7.354, 2.516, 10.044], [2.687, 3.526, 4.928], [5.638, 4.407, 0.38], [5.692, 10.164, 8.108], [3.432, 1.02, 7.074], [8.982, 6.058, 6.391], [10.538, 7.31, 9.864], [2.999, 3.236, 0.472], [3.437, 7.823, 3.079], [8.204, 0.363, 6.885], [7.763, 5.109, 3.601], [1.971, 2.816, 8.648], [5.095, 7.434, 8.331], [0.37, 7.769, 3.469]]}}, "structure_relaxed_by_dft": {"cubic_cell_side_angstrom": 10.707, "positions_angstrom": {"Al": [[0.007, 1.683, 6.289], [6.482, 7.756, 2.57], [4.231, 8.699, 0.256], [6.951, 10.672, 3.136], [10.067, 1.727, 8.918], [8.078, 8.356, 7.886], [10.483, 4.494, 5.152], [6.707, 5.576, 8.482], [6.754, 2.624, 2.431], [2.533, 6.573, 5.267], [4.127, 4.606, 7.146], [1.934, 10.641, 9.543]], "N": [[2.617, 1.245, 8.536], [3.837, 7.61, 9.529], [7.372, 1.719, 6.172], [3.63, 8.009, 4.752], [4.857, 8.863, 7.352], [9.627, 8.373, 8.924], [8.585, 0.965, 3.517], [7.34, 10.062, 7.948], [9.918, 8.98, 3.887], [1.804, 8.39, 2.623], [5.665, 1.295, 3.02], [0.518, 0.673, 4.767], [8.491, 7.652, 6.183], [3.719, 3.351, 3.591], [7.381, 3.486, 3.889], [4.669, 8.127, 1.96], [2.94, 10.356, 6.116], [6.768, 3.221, 0.744], [5.136, 5.935, 7.624], [2.625, 2.068, 5.863], [9.683, 0.767, 7.472], [5.101, 0.937, 7.526]], "O": [[7.828, 7.51, 1.443], [0.491, 2.717, 7.895], [8.457, 10.165, 5.592], [0.187, 8.726, 0.302], [1.798, 9.203, 8.65], [6.67, 9.967, 1.548], [8.514, 10.145, 10.588], [4.284, 3.775, 10.359], [5.14, 3.362, 6.491], [6.653, 1.065, 10.12], [9.692, 6.217, 10.689], [0.909, 6.829, 4.661], [8.091, 5.34, 7.503], [9.657, 2.877, 5.377], [7.139, 8.965, 3.853], [8.936, 2.49, 9.924], [10.477, 5.461, 6.606], [1.187, 3.881, 4.428], [2.552, 9.899, 0.435], [10.319, 6.838, 2.37], [2.628, 7.496, 6.982], [0.314, 10.626, 2.113], [3.484, 1.955, 1.326], [3.181, 6.124, 3.306], [0.173, 0.317, 9.861], [6.702, 3.068, 8.577], [2.521, 4.45, 1.449], [8.937, 5.413, 4.757], [6.7, 6.312, 3.628], [3.027, 0.636, 3.506], [5.552, 9.655, 9.919], [3.092, 4.94, 5.707], [2.823, 4.021, 8.098], [5.083, 4.94, 1.842], [6.744, 7.494, 8.701], [1.212, 6.743, 9.281], [6.379, 5.449, 10.176], [8.53, 5.07, 2.161], [1.687, 2.936, 10.238]], "Si": [[2.378, 7.715, 8.653], [10.148, 0.024, 3.587], [3.644, 4.749, 2.583], [6.119, 2.322, 7.172], [8.506, 8.745, 4.878], [4.054, 1.753, 2.873], [1.29, 9.491, 1.465], [9.024, 6.447, 1.469], [2.193, 0.627, 4.899], [3.59, 8.807, 6.205], [6.905, 10.332, 0.029], [8.209, 2.268, 4.734], [9.887, 9.684, 9.956], [7.344, 2.524, 10.029], [2.675, 3.516, 4.924], [5.622, 4.404, 0.384], [5.684, 10.149, 8.101], [3.43, 1.019, 7.067], [8.98, 6.05, 6.382], [10.524, 7.291, 9.853], [2.973, 3.246, 0.466], [3.437, 7.815, 3.076], [8.2, 0.359, 6.889], [7.743, 5.102, 3.6], [1.97, 2.821, 8.623], [5.089, 7.424, 8.325], [0.368, 7.753, 3.458]]}}, "run_times": ["melt and quench on the learned potential PET-MAD-S 1.6 (with VASP's single points, to correct its pressure), 6 runs (97 to 102 atoms): 4,908 to 5,677 s each on 4 vCPUs (AMD EPYC).", "r²SCAN+rVV10 relaxation in VASP, 6 runs (97 to 102 atoms): 203 to 278 s each on 16 vCPUs (AMD EPYC, Intel Xeon).", "r²SCAN response to a field in VASP, 4 runs (97 to 100 atoms): 440 to 627 s each on 16 vCPUs (AMD EPYC, Intel Xeon).", "r²SCAN+rVV10 force constants in VASP, 4 runs (97 to 100 atoms): 380 to 555 s each on 16 vCPUs (AMD EPYC, Intel Xeon).", "r²SCAN+rVV10 elastic constants in VASP, 6 runs (97 to 102 atoms): 629 to 1,012 s each on 16 vCPUs (AMD EPYC, Intel Xeon).", "HSE06 levels in VASP, 4 runs (97 to 100 atoms): 100 to 115 s each on 16 vCPUs (AMD EPYC).", "r²SCAN optical spectrum in VASP, 4 runs (97 to 100 atoms): 322 to 651 s each on 16 vCPUs (AMD EPYC, Intel Xeon)."]}